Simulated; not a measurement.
{"formula": "FrCuNpTe3", "space_group": "Cmcm", "property": "Mössbauer parameters", "of": {"nucleus": "237Np"}, "method": {"name": "r²SCAN+rVV10", "program": "dft", "known_error": "In our tests its isomer shifts missed 6 measured ones by 6 mm/s on average, of a range of 92."}, "notes": ["The parameters are for atoms at rest. They are calculated with harder PAW data than usual. Velocities are for the γ ray of 59.54 keV. The coupling is eQVzz, for the ground level's tabulated quadrupole moment Q of +3886 mb (Stone, IAEA, INDC(NDS)-0833, 2021).", "The isomer shift is against NpAl₂, from the density at the nucleus by a straight line that is fitted to the measured shifts of 6 sites. So few sites, of which only one is in a metal, make the known error itself unsure. The one of Np(VI) was missed by 16 mm/s when it was left out of the fit. We haven't compared this nucleus's calculated couplings with measured ones.", "Spin–orbit coupling is left out, which can move the gradients at and beside Np and Te. In our tests it moved some heavy elements' by next to nothing, and Bi's in Bi₂Se₃ by over half.", "The gradients are those of the magnetic state, whose order, uneven filling of the orbitals or slight distortion can give a site a gradient or an asymmetry that the structure's symmetry forbids.", "The remaining notes are on the crystal's structure and ground state.", "Nearly all the compounds of Fr from which the hull is built are copies of like elements' compounds, so a missing competing phase is likelier than usual.", "A partly filled 5f shell has several states in r²SCAN, and a calculation can end in one that is up to 0.1 eV per atom above the lowest, with another gap and another ranking of the magnetic orders.", "The ground state's moments on neptunium are the spins alone, without the orbital moments that spin–orbit coupling brings. The real moments on neptunium, and their order, may be quite different, or they may vanish.", "With moments on an open 5f shell, the gap in r²SCAN+rVV10 was typically one to two thirds of HSE06's in our tests, both without spin–orbit coupling, which may narrow them.", "With spin–orbit coupling a gap in r²SCAN+rVV10 is usually too narrow, so it needn't be nearer the real one than the gap without.", "r²SCAN+rVV10 can choose the wrong magnetic order, or give one to a crystal that really has none."], "structure": {"cell": {"a": 4.358, "b": 17.076, "c": 11.416}, "sites": [["Fr", "4c", 0, 0.2584, 0.25], ["Cu", "4c", 0, 0.5336, 0.25], ["Np", "4a", 0, 0, 0], ["Te", "4c", 0, 0.944, 0.25], ["Te", "8f", 0, 0.381, 0.5606]], "relaxed_in": "r²SCAN+rVV10", "starting_structure": "a guess, made by putting other elements into another crystal's structure, with its cell estimated from like compounds, by learned potentials and a fit to DFT's volumes"}, "values": {"sites": {"Np": {"isomer_shift_mm_per_s": 7, "quadrupole_coupling_mm_per_s": null}}}, "ground_state": {"method": "r²SCAN+rVV10", "program": "dft", "energy_above_hull_meV_per_atom": 0, "magnetic_order": "antiferromagnetic"}, "notes_on_the_results": {"notes": ["At Np the calculation gives a quadrupole coupling eQVzz of +8.04 mm/s, from Vzz = +4.11 at 13° to its shortest bond (to Te) and η = 0.78, with Vzz in 10²¹ V/m².", "No quadrupole coupling is given as a value, since the f shell may be partly filled, and this calculation can't be relied on for which of its orbitals are filled.", "No hyperfine field is given, since at Np it usually comes mostly from the 5f electrons' orbital moment, which needs spin–orbit coupling."]}, "run_times": {"this_property": ["r²SCAN+rVV10 single point with electric field gradients, with its SCF unconverged (48 atoms, 48 k-points, spin-polarised, 800 eV cutoff): 93 min on 32 vCPUs (Intel Xeon).", "r²SCAN+rVV10 single point with electric field gradients (48 atoms, 48 k-points, spin-polarised, 800 eV cutoff): 1.8 h on 32 vCPUs (Intel Xeon).", "Together these used 107 vCPU-hours."]}}